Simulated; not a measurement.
{"formula": "GaIrS", "space_group": "Pmn2_1", "property": "spontaneous polarisation and its reversal", "method": {"name": "r²SCAN, with a search for a non-polar structure from which the Berry phase could be followed, at 0 K", "program": "The DFT code, with our own scripts for that search", "known_error": "In our tests on eight crystals a second program repeated the reference's energy within about 4 meV per atom, but those references all had sound paths to their crystals, and lay less than 200 meV per atom above them."}, "notes": ["The reference was relaxed with its symmetry held, and is given with its own axes, origin and order of sites.", "The search went on to far references, which take a large shear, or a shift of over 1.2 Å for some atom or 0.56 Å as a root mean square.", "Of four far references that were found, DFT was given only the one that a learned potential, PET-OMat, chose after relaxing each itself. No value here is the potential's.", "References were sought only in the crystal's primitive cell. An antipolar order that needs a larger cell wasn't tried, and could lie far lower, even below the crystal.", "The values leave out spin–orbit coupling.", "The remaining notes are on the crystal's structure and ground state.", "With spin–orbit coupling a gap in r²SCAN is usually too narrow, so it needn't be nearer the real one than the gap without."], "caution": "Some of these results are doubtful; see the notes after them.", "structure": {"cell": {"a": 2.924, "b": 5.437, "c": 6.151}, "sites": [["Ga", "2a", 0, 0.0778, 0], ["Ir", "2a", 0, 0.2789, 0.3561], ["S", "2a", 0, 0.4225, 0.7376]], "relaxed_in": "r²SCAN", "starting_structure": "a calculated one from the Alexandria database"}, "values": {"spontaneous_polarisation_μC_per_cm2": null, "switching_barrier_upper_bound_meV_per_atom": null, "polar_well_depth_upper_bound_meV_per_atom": null, "ideal_switching_field_upper_bound_MV_per_cm": null, "reference_energy_above_the_crystal_meV_per_atom": 259, "reference_structure": {"space_group": "Pmma", "cell": {"a": 6.837, "b": 2.848, "c": 5.251}, "sites": [["Ga", "2a", 0, 0, 0], ["Ir", "2f", 0.25, 0.5, 0.2475], ["S", "2e", 0.25, 0, 0.5893]]}}, "ground_state": {"method": "r²SCAN", "program": "dft", "energy_above_hull_meV_per_atom": 64, "magnetic_order": "none"}, "notes_on_the_results": {"notes": ["No polarisation or barrier is given. The reference is a non-polar structure halfway to the reversed crystal, but it has no gap, or one under 0.15 eV, in r²SCAN (whose gaps are usually too narrow). Each atom is taken straight to a nearby place of its kind in the reversed copy, so routes on which a group turns far, and most on which layers slide, aren't tried.", "With no path to it, a reference this high says little of how firmly the crystal is polar, and no depth is given for the polar well.", "A far one, in space group Cmcm, lies 501 meV per atom above the crystal. It gives no polarisation, since it has no gap, or one under 0.15 eV, in r²SCAN (whose gaps are usually too narrow).", "The remaining notes are on the crystal's structure and ground state.", "At its size, the gap in r²SCAN is typically 20 to 40% too narrow, by our tests, and can be under half the real one."]}, "run_times": {"this_property": ["r²SCAN relaxation, 3 runs (6 atoms): from 24 s (192 k-points, 11 steps) to 60 s (400 k-points, 15 steps) on 4 vCPUs (AMD EPYC), summing to 2.2 min.", "r²SCAN relaxation, 3 runs (6 atoms): from 12 s (360 k-points, 8 steps) to 23 s (864 k-points, 9 steps) on 16 vCPUs (AMD EPYC), summing to 49 s.", "The learned potential PET-OMat, screening of polarisation-switching paths (6 atoms, 4 paths): 15 s on 4 vCPUs (Intel Xeon).", "Together these used 23 vCPU-minutes."]}}